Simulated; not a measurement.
{"formula": "Zn2OsCl8", "space_group": "P-1", "property": "magnetic ground state among collinear orders", "method": {"name": "r²SCAN+rVV10", "program": "dft", "known_error": "On insulators without a U in our tests, it told rightly whether a magnet has a net moment or is an antiferromagnet in 124 of 135, missed measured ordered moments by 0.4 μB on average, and gave an order to 9 of 22 that really have none. Its competing phases and elements may have used any of our builds. Put on one zero, their energies agreed within 0.13 meV per atom in nine of ten, but about one magnetic run in fifty ended in another state."}, "notes": ["The moments are spins alone, and a site's is that within a sphere whose radius is about 0.4 of its atom's shortest bond. That holds only a third to three quarters of a 4d or 5d ion's spin.", "A label such as Cl2 counts that element's sites, in the structure's order.", "The values with spin–orbit coupling rest on a further run, with no atom moved and the spins started along c. All the others leave it out.", "Without a U, the gap in r²SCAN+rVV10 of a compound with moments on an open d shell can be several times too narrow.", "With spin–orbit coupling a gap in r²SCAN+rVV10 is usually too narrow, so it needn't be nearer the real one than the gap without.", "The magnetic orders were compared without spin–orbit coupling, which is strong on Os, and can change which is lowest."], "caution": "Some of these results are doubtful; see the notes after them.", "values": {"magnetic_order": "antiferromagnetic", "kind_of_order_is_decided_in_this_method": true, "net_moment_μB_per_formula_unit": 0.0, "site_moments_μB": {"Os": [1.15, -1.15], "Cl2": [0.08, -0.08], "Cl1": [0.04, -0.04], "Cl3": [0.04, -0.04]}, "with_spin_orbit": {"sizes_of_spin_moments_μB": {"Os": 1.09}}, "without_it_on_the_same_k_points": {"sizes_of_spin_moments_μB": {"Os": 1.15}}, "list_of_orders": [{"order": "the ground state's order (spins opposed in none of the Os–Os pairs at 6.07 Å, none at 6.69 Å and all at 6.88 Å)", "energy_meV_per_magnetic_atom": -3.2}, {"order": "spins opposed in none of the Os–Os pairs at 6.07 Å, all at 6.69 Å and all at 6.88 Å", "energy_meV_per_magnetic_atom": -2.3}, {"order": "spins opposed in none of the Os–Os pairs at 6.07 Å, all at 6.69 Å and none at 6.88 Å", "energy_meV_per_magnetic_atom": -2.1}, {"order": "parallel spins", "energy_meV_per_magnetic_atom": 0}, {"order": "spins opposed in all of the Os–Os pairs at 6.07 Å, all at 6.69 Å and all at 6.88 Å", "energy_meV_per_magnetic_atom": 7.8}]}, "structure": {"cell": {"a": 6.073, "b": 6.69, "c": 6.876, "alpha": 64.33, "beta": 89.47, "gamma": 89.9}, "sites": [["Zn", "2i", 0.4752, 0.7203, 0.2898], ["Os", "1a", 0, 0, 0], ["Cl", "2i", 0.1637, 0.6507, 0.1176], ["Cl", "2i", 0.1707, 0.1102, 0.6676], ["Cl", "2i", 0.3145, 0.1029, 0.1298], ["Cl", "2i", 0.3547, 0.6165, 0.6404]], "relaxed_in": "r²SCAN+rVV10", "starting_structure": "a calculated one from the Alexandria database"}, "ground_state": {"method": "r²SCAN+rVV10", "program": "dft", "energy_above_hull_meV_per_atom": 20}, "notes_on_the_results": {"notes": ["By their coarse meshes of k-points, the list's energies can be several meV off.", "The crystal's relaxation began in space group C2/m with 11 atoms in the primitive cell, and didn't keep that symmetry.", "Spins are parallel out to 6.69 Å, and opposed in all of the Os–Os pairs at 6.88 Å and in all at 7.22 Å. The spins form alternating (001) layers, 6.2 Å apart. With its spins parallel, the net moment is 2.00 μB per formula unit, which counts the spin outside the spheres too.", "This is the lowest state found from 22 collinear starts. The list's distances and energies, per Os, are from rougher runs with fewer k-points, on one structure close to the final one. With the two compared states relaxed and with the full k-points, this state lies 3.1 meV per Os below parallel spins. The list leaves out further states.", "Parallel spins end 639 meV per Os lower from a later start than from their first one, which may come from another structure, other moments or another filling of the orbitals.", "By the formula's charges, its Os has four 5d electrons, and in an octahedron spin–orbit coupling usually leaves such an ion with no moment (J = 0). So the real crystal may well have no moments on Os, and no order of them. In our tests K₂OsBr₆ and Ba₂YIrO₆ kept their moments even with the coupling, though both are really non-magnetic (Warzanowski et al., doi:10.1103/PhysRevB.108.125120, 2023; and Hammerath et al., arXiv:1707.06027, 2017)."]}}